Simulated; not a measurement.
{"formula": "RuSi", "space_group": "Immm", "property": "Bader charges", "method": {"name": "r²SCAN, with Bader's analysis of the density", "program": "our DFT code", "known_error": "In our tests on over 100 crystals, our DFT code's and VASP's mean charges of an element differed by 0.01 e in the median, and by about 0.3 e at most, in perchlorates, where our DFT code's match a calculation with all the electrons."}, "notes": ["A Bader charge is not an oxidation state: in a salt it's usually smaller, and in an alloy it also counts how the atoms share the space.", "Our own script averages the atoms' charges, and gives any maximum of the density on a bond between two like atoms of a non-metal or metalloid to those atoms.", "Electrons between the atoms, as in an electride, count as an atom's unless the density has a maximum there."], "structure": {"cell": {"a": 2.939, "b": 4.988, "c": 7.247}, "sites": [["Ru", "4i", 0, 0, 0.2909], ["Si", "4g", 0, 0.2436, 0]], "relaxed_in": "r²SCAN", "starting_structure": "a calculated one from the Alexandria database"}, "values": {"mean_charges_e": {"Ru": -0.64, "Si": 0.64}, "mean_basin_volumes_Å3": {"Ru": 15.9, "Si": 10.7}}, "ground_state": {"method": "r²SCAN", "program": "our DFT code", "energy_above_hull_meV_per_atom": 45, "magnetic_order": "none"}, "notes_on_the_results": {"notes": ["The remaining notes are on the crystal's structure and ground state.", "The crystal lies 45 meV per atom above another structure of this formula, one from the Materials Project in space group P2_13."]}, "run_times": {"this_property": ["Our DFT code, r²SCAN single point with Bader charges (4 atoms, 4,320 k-points): 26 s on 4 vCPUs (AMD EPYC)."]}}